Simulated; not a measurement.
{"formula": "FrCl", "space_group": "Fm-3m", "property": "refractive index and optical absorption", "method": {"name": "r²SCAN+rVV10 by independent particles, moved to HSE06's gap, without excitons, local fields, phonons or spin–orbit coupling", "program": "dft", "known_error": "In our tests on 54 crystals with direct gaps over 1.2 eV, it missed the refractive index measured below the gap by 3% on average, while Abbe numbers were about a quarter too high, and absorption near the edge was often only half the measured."}, "notes": ["The onsets rest on HSE06's gap, which is too narrow in such halides, and leave out excitons, which lower a real edge and so take back part of that error. In our tests on five, that gap lay from 1.5 eV under the measured edge of absorption to 0.3 above it.", "The remaining notes are on the crystal's structure and ground state.", "Nearly all the compounds of Fr from which the hull is built are copies of like elements' compounds, so a missing competing phase is likelier than usual.", "The gap of a halide in r²SCAN+rVV10 is typically 25 to 35% too narrow, by our tests.", "With spin–orbit coupling a gap in r²SCAN+rVV10 is usually too narrow, so it needn't be nearer the real one than the gap without."], "caution": "Some of these results are doubtful; see the notes after them.", "values": {"refractive_index_at_long_wavelengths": 1.61, "electronic_permittivity": 2.61, "refractive_index_at_589_nm": 1.63, "abbe_number": 47, "onset_of_direct_absorption_at_1_per_μm_eV": 5.77, "onset_above_band_gap_eV": 0.25, "onset_of_direct_absorption_at_10_per_μm_eV": 6.53, "direct_absorption_at_589_nm_per_μm": 0, "efficiency_of_an_ideal_solar_cell_0.5_μm_thick_by_direct_absorption_percent": 0.0}, "structure": {"cell": {"a": 7.069}, "sites": [["Fr", "4a", 0, 0, 0], ["Cl", "4b", 0.5, 0.5, 0.5]], "relaxed_in": "r²SCAN+rVV10", "starting_structure": "a guess, made by putting other elements into another crystal's structure, with its cell estimated from like compounds, by learned potentials and a fit to DFT's volumes"}, "ground_state": {"method": "r²SCAN+rVV10", "program": "dft", "energy_above_hull_meV_per_atom": 48, "magnetic_order": "none"}, "notes_on_the_results": {"notes": ["Every transition is moved up by 0.82 eV, which makes the least direct gap 5.75 eV, as in HSE06. The band gap in HSE06 is 5.51 eV, and without phonons nothing is absorbed between the two.", "The transition across r²SCAN+rVV10's least direct gap, at Γ, is allowed: its Kane energy 2|p|²/m is 6.21 eV, as a mean over polarisations. That is summed over the 3 transitions within about 0.03 eV of the lowest.", "Up to 13 eV, the mean ε₂, smoothed by 0.1 eV, has peaks of 2.1 at 8.5 eV, 3.4 at 10.5 eV and 3.9 at 12.6 eV.", "Spin–orbit coupling, which is left out, narrows the least direct gap by 0.14 eV, and may move the onsets by as much.", "The remaining notes are on the crystal's structure and ground state.", "The crystal lies 48 meV per atom above another structure of this formula, one built by analogy with a form of CsCl, in space group Pm-3m."]}, "run_times": {"this_property": ["HSE06 single point (2 atoms, 4×4×4 k-mesh): 5 s on 16 vCPUs (Intel Xeon).", "r²SCAN+rVV10 single point with independent-particle optics, 2 runs (2 atoms, 6×6×6 k-mesh): 9 s (1 k-point for the optics, 9 empty bands) and 19 s (16 empty bands, k·p interpolation between the k-points) on 4 vCPUs (Intel Xeon).", "Together these used 3.2 vCPU-minutes."]}}